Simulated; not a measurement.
{"formula": "AgScF4", "space_group": "P2_1/c", "property": "Seebeck coefficient against doping and temperature", "of": {"carriers": "electrons"}, "method": {"name": "Boltzmann equation at a constant relaxation time, on r²SCAN's bands with spin–orbit coupling", "program": "The DFT code and BoltzTraP2 26.3.1", "known_error": "In our only tests with gaps over 1 eV in r²SCAN, on three oxides and TiCoSb, whose gaps reach 2.2 eV, it fell short of all 14 measured coefficients, typically by a third."}, "notes": ["BoltzTraP2 interpolated the bands from 146 k-points that symmetry leaves distinct, and misses further points near the edges by about 1 meV.", "Each mass is that of one parabolic band with as many electrons and the same conductivity or Seebeck coefficient.", "The values without an axis are for grains of all orientations side by side. In so low a symmetry the axes are the conductivity's principal ones, which are found anew at each doping and temperature.", "While one sign of carrier conducts, the coefficient depends on how the relaxation time changes with energy, and not on its length. The second set of values has scattering in proportion to the density of states, which in doped crystals missed measurements by more, nearly always falling short, and sometimes had the wrong sign.", "The highest power factor is sought among the dopings of 10¹⁷ to 10²¹ per cm³ that give the coefficient the carriers' own sign, and leave the Fermi level within 0.5 eV of the gap.", "Doping only moves the Fermi level in the static crystal's bands, which is crude at 10²¹ per cm³. Phonon drag and polarons are left out, and whether the crystal can be so doped or so heated isn't calculated.", "The remaining notes are on the crystal's structure and ground state.", "r²SCAN puts Cu's and Ag's filled d levels too high, so such a compound's gap is typically 1 to 2 eV too narrow, and can close."], "caution": "Some of these results are doubtful; see the notes after them.", "structure": {"cell": {"a": 5.922, "b": 5.215, "c": 5.621, "beta": 99.43}, "sites": [["Ag", "2a", 0, 0, 0], ["Sc", "2d", 0.5, 0, 0.5], ["F", "4e", 0.1905, 0.1427, 0.3977], ["F", "4e", 0.3977, 0.6933, 0.2807]], "relaxed_in": "r²SCAN", "starting_structure": "a calculated one from the Alexandria database"}, "values": {"net_doping_per_cm3": [1e+18, 1e+19, 1e+20, 1e+21], "seebeck_coefficient_microvolt_per_K": {"300 K": [-437, -244, -86, null], "600 K": [-527, -330, -149, null], "900 K": [-580, -383, -195, -61]}, "seebeck_coefficient_with_scattering_by_density_of_states_microvolt_per_K": {"300 K": [-387, -199, -58, null], "600 K": [-478, -283, -110, null], "900 K": [-530, -333, -149, -28]}, "seebeck_coefficient_by_axis_microvolt_per_K": {"best conducting": {"300 K": [-437, -244, -87, null], "600 K": [-528, -331, -150, null], "900 K": [-582, -384, -196, -65]}, "second": {"300 K": [-436, -243, -86, null], "600 K": [-526, -330, -149, null], "900 K": [-580, -382, -195, -67]}, "third": {"300 K": [-437, -244, -86, null], "600 K": [-527, -331, -149, null], "900 K": [-580, -382, -193, -49]}}, "conductivity_over_relaxation_time_1e18_per_ohm_m_s": {"300 K": [0.043, 0.43, 4.2, null], "600 K": [0.042, 0.42, 4.1, null], "900 K": [0.041, 0.41, 4.0, 34]}, "conductivity_over_relaxation_time_by_axis_1e18_per_ohm_m_s": {"best conducting": {"300 K": [0.045, 0.45, 4.4, null], "600 K": [0.044, 0.44, 4.3, null], "900 K": [0.043, 0.43, 4.2, 37]}, "second": {"300 K": [0.044, 0.44, 4.2, null], "600 K": [0.042, 0.42, 4.1, null], "900 K": [0.041, 0.41, 4.0, 36]}, "third": {"300 K": [0.041, 0.4, 3.9, null], "600 K": [0.04, 0.39, 3.9, null], "900 K": [0.038, 0.38, 3.8, 29]}}, "fermi_level_above_the_conduction_band_bottom_eV": {"300 K": [-0.07, 0.0, 0.11, null], "600 K": [-0.19, -0.06, 0.1, null], "900 K": [-0.33, -0.15, 0.06, 0.49]}, "conductivity_mass_in_electron_masses": {"300 K": [0.65, 0.66, 0.67, null], "600 K": [0.67, 0.67, 0.69, null], "900 K": [0.69, 0.69, 0.71, 0.82]}, "seebeck_mass_in_electron_masses": {"300 K": [0.64, 0.64, 0.65, null], "600 K": [0.65, 0.65, 0.65, null], "900 K": [0.65, 0.65, 0.66, 0.69]}, "highest_power_factor_over_relaxation_time_1e10_W_per_m_K2_s": {"300 K": 3.3, "600 K": 9.2, "900 K": 16}, "doping_at_that_power_factor_per_cm3": {"300 K": 5e+19, "600 K": 1e+20, "900 K": 2e+20}, "seebeck_coefficient_at_that_power_factor_microvolt_per_K": {"300 K": -130, "600 K": -136, "900 K": -135}, "gap_of_these_bands_eV": 2.69}, "ground_state": {"method": "r²SCAN", "program": "dft", "energy_above_hull_meV_per_atom": 25, "magnetic_order": "none"}, "notes_on_the_results": {"notes": ["The bands have a gap of 2.69 eV, against a gap of 2.74 eV without spin–orbit coupling.", "Within 0.3 eV of their bottom, the conduction bands have minima at Γ (one valley).", "A null Seebeck coefficient at one doping is where the Fermi level would lie over 0.5 eV beyond the gap, which wasn't calculated."]}, "run_times": {"this_property": ["r²SCAN+SOC single point with band energies, 3 runs (12 atoms, 54 k-points): from 11 s (bands at 87 k-points) to 21 s (bands at 73 k-points) on 16 vCPUs, summing to 52 s.", "BoltzTraP2, band interpolation and Boltzmann transport (12 atoms, 8 bands, 146 irreducible k-points): 5 s on 4 vCPUs (Intel Xeon).", "BoltzTraP2, band interpolation and search for valleys (12 atoms, 8 bands, 146 irreducible k-points): 2 s on 4 vCPUs (Intel Xeon).", "Together these used 14 vCPU-minutes."]}}